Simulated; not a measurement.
{"formula": "Pa2O3Br4", "space_group": "C2/m", "property": "refractive index and optical absorption", "method": {"name": "r²SCAN+rVV10 by independent particles, moved to HSE06's gap, without excitons, local fields, phonons or spin–orbit coupling", "program": "dft", "known_error": "In our tests on 54 crystals with direct gaps over 1.2 eV, it missed the refractive index measured below the gap by 3% on average, while Abbe numbers were about a quarter too high, and absorption near the edge was often only half the measured."}, "notes": ["If p, d or f levels of Pa form a band edge, spin–orbit coupling mixes them, which can brighten a weak or forbidden transition, though not one that parity forbids, and can shrink the spread between polarisations. r²SCAN+rVV10 misplaces the f levels of Pa, so the transitions from or to them are unreliable.", "The onsets share the error of HSE06's gap. In our three tests on gaps that end in an empty f level, HSE06 without spin–orbit coupling lay 0 to 1.1 eV above the measured optical gap.", "Coordinates of k are in the reciprocal axes of the conventional cell.", "The remaining notes are on the crystal's structure and ground state.", "Few compounds of Pa have been made, so a missing competing phase is likelier than usual.", "Where empty 5f levels set the gap, that in r²SCAN+rVV10 can be far narrower than a hybrid functional's, and we haven't tested it against measurement.", "With spin–orbit coupling a gap in r²SCAN+rVV10 is usually too narrow, so it needn't be nearer the real one than the gap without."], "caution": "Some of these results are doubtful; see the notes after them.", "values": {"refractive_index_at_long_wavelengths": 2.23, "electronic_permittivity": 4.95, "refractive_index_at_589_nm": 2.35, "refractive_index_at_589_nm_by_polarisation": {"along b": 2.28, "at 20° from a": 2.3, "at 38° from c": 2.46}, "birefringence_at_long_wavelengths": 0.128, "birefringence_at_589_nm": 0.187, "abbe_number": 12, "onset_of_direct_absorption_at_1_per_μm_eV": 3.18, "onset_above_band_gap_eV": 0.03, "onset_of_direct_absorption_at_10_per_μm_eV": 3.43, "direct_absorption_at_589_nm_per_μm": 0, "efficiency_of_an_ideal_solar_cell_0.5_μm_thick_by_direct_absorption_percent": 2.9}, "structure": {"cell": {"a": 13.964, "b": 4.014, "c": 7.705, "beta": 108.08}, "sites": [["Pa", "4i", 0.0826, 0, 0.8147], ["O", "2a", 0, 0, 0], ["O", "4i", 0.4381, 0, 0.2502], ["Br", "4i", 0.1166, 0, 0.4545], ["Br", "4i", 0.3023, 0, 0.8607]], "relaxed_in": "r²SCAN+rVV10", "starting_structure": "a calculated one from the Alexandria database"}, "ground_state": {"method": "r²SCAN+rVV10", "program": "dft", "energy_above_hull_meV_per_atom": 35, "magnetic_order": "none"}, "notes_on_the_results": {"notes": ["Every transition is moved up by 0.99 eV, which makes the least direct gap 3.15 eV, as in HSE06. That is also its band gap.", "The transition across r²SCAN+rVV10's least direct gap, at a point near k = (0.02, 0.17, 0), is weak: its Kane energy 2|p|²/m is 0.21 eV, as a mean over polarisations. That is summed over the 2 transitions within about 0.03 eV of the lowest. No transition at that point up to 3.0 eV higher has a mean Kane energy of 1 eV.", "Some polarisation reaches 1 per μm at 3.15 eV, and at 3.30 eV all of them do, a spread of 0.14 eV. The first polarisation lies nearly perpendicular to the bc plane and the last along b, 90° apart.", "Up to 10 eV, the mean ε₂, smoothed by 0.1 eV, has peaks of 4.5 at 4.0 eV and 5.5 at 8.3 eV.", "Sunlight (AM1.5G) offers 1.2 mA/cm² above the band gap of 3.15 eV, of which a film 500 nm thick on a mirror, with no reflection at its front, absorbs 1.1. With only the radiative loss of a perfect absorber with that gap, a film's efficiency would be 2.9%.", "Spin–orbit coupling, which is left out, narrows the least direct gap by 0.26 eV, and may move the onsets by as much.", "The remaining notes are on the crystal's structure and ground state.", "The crystal's relaxation began in space group P-1 with 9 atoms in the primitive cell, and ended within 0.03 Å of the higher symmetry of space group C2/m."]}, "run_times": {"this_property": ["HSE06 single point with band energies (9 atoms, 64 k-points, bands at 2 k-points): 72 s on 16 vCPUs (Intel Xeon).", "r²SCAN+rVV10 single point with independent-particle optics (9 atoms, 96 k-points, 48-point k-mesh for the optics, 99 bands, k·p interpolation between the k-points): 49 s on 4 vCPUs (Intel Xeon).", "r²SCAN+rVV10 single point with independent-particle optics (9 atoms, 96 k-points, 1 k-point for the optics, 40 empty bands): 31 s on 4 vCPUs (Intel Xeon).", "Together these used 25 vCPU-minutes."]}}